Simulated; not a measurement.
{"formula": "RaCoP2O7", "space_group": "P-1", "property": "magnetic ground state among collinear orders", "method": {"name": "r²SCAN+U (U = 2.3 eV on Co)", "program": "dft", "known_error": "On oxides and halides with a U in our tests, it told rightly whether a magnet has a net moment or is an antiferromagnet in 158 of 184, missed measured ordered moments by 0.3 μB on average, and gave an order to 10 of 11 that really have none."}, "notes": ["The moments are spins alone, and a site's is that within a sphere whose radius is about 0.4 of its atom's shortest bond.", "A label such as O2 counts that element's sites, in the structure's order.", "The values with spin–orbit coupling rest on a further run, with no atom moved and the spins started along c. All the others leave it out.", "Nearly all the compounds of Ra from which the hull is built are copies of like elements' compounds, so a missing competing phase is likelier than usual.", "In our tests on oxides, the gap in r²SCAN with a U missed measured ones by 0.5 eV on average, and was about as often too wide as too narrow."], "caution": "Some of these results are doubtful; see the notes after them.", "values": {"magnetic_order": "antiferromagnetic", "kind_of_order_is_decided_in_this_method": true, "net_moment_μB_per_formula_unit": 0.0, "site_moments_μB": {"Co": [2.58, -2.58], "O2": [0.05, -0.05]}, "with_spin_orbit": {"sizes_of_spin_moments_μB": {"Co": 2.58}}, "without_it_on_the_same_k_points": {"sizes_of_spin_moments_μB": {"Co": 2.58}}, "list_of_orders": [{"order": "the ground state's order (spins opposed in none of the Co–Co pairs at 3.31 Å, all at 4.14 Å, all at 6.22 Å and none at 6.28 Å)", "energy_meV_per_magnetic_atom": -2.4}, {"order": "spins opposed in none of the Co–Co pairs at 3.31 Å, all at 4.14 Å, none at 6.22 Å and none at 6.28 Å", "energy_meV_per_magnetic_atom": -2.4}, {"order": "spins opposed in none of the Co–Co pairs at 3.31 Å, all at 4.14 Å, none at 6.22 Å and all at 6.28 Å", "energy_meV_per_magnetic_atom": -2.4}, {"order": "spins opposed in none of the Co–Co pairs at 3.31 Å, all at 4.14 Å, all at 6.22 Å and all at 6.28 Å", "energy_meV_per_magnetic_atom": -2.4}, {"order": "spins opposed in all of the Co–Co pairs at 3.31 Å, none at 4.14 Å, none at 6.22 Å and none at 6.28 Å", "energy_meV_per_magnetic_atom": -1.3}, {"order": "parallel spins", "energy_meV_per_magnetic_atom": 0}]}, "structure": {"cell": {"a": 5.353, "b": 7.479, "c": 7.751, "alpha": 102.71, "beta": 91.71, "gamma": 93.67}, "sites": [["Ra", "2i", 0.2067, 0.275, 0.4305], ["Co", "2i", 0.2017, 0.1119, 0.8964], ["P", "2i", 0.293, 0.7671, 0.2791], ["P", "2i", 0.292, 0.6945, 0.9024], ["O", "2i", 0.0629, 0.8811, 0.2934], ["O", "2i", 0.1073, 0.8487, 0.9148], ["O", "2i", 0.217, 0.5343, 0.7545], ["O", "2i", 0.2691, 0.6288, 0.0867], ["O", "2i", 0.2923, 0.6516, 0.416], ["O", "2i", 0.4387, 0.2247, 0.1006], ["O", "2i", 0.4641, 0.1117, 0.7108]], "relaxed_in": "r²SCAN+U (U = 2.3 eV on Co)", "starting_structure": "a guess, made by putting other elements into another crystal's structure, with its cell estimated from like compounds, by learned potentials and a fit to DFT's volumes"}, "ground_state": {"method": "r²SCAN+U", "program": "dft", "energy_above_hull_meV_per_atom": 0}, "notes_on_the_results": {"notes": ["By their coarse meshes of k-points, the list's energies can be several meV off.", "Spins are parallel out to 3.31 Å, and opposed in all of the Co–Co pairs at 4.14 Å and in all at 5.35 Å. The spins form (110) layers 1.6 to 2.6 Å apart, two up and two down.", "This is the lowest state found from 17 collinear starts. The list's distances and energies, per Co, are from rougher runs with fewer k-points, on the structure relaxed from parallel spins. With the full k-points, and relaxed only where that promised a gain, this state lies 2.4 meV per Co below parallel spins. Relaxing this order promised next to no gain, so its structure is the one to which the parallel start relaxed. The list leaves out further states, from −1.3 up.", "The electrons with a U may settle in several states, and this is the lowest that a search found in this cell."]}}